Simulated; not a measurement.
{"formula": "LaFeCN", "space_group": "P4/nmm", "property": "magnetic ground state among collinear orders", "method": {"name": "r²SCAN", "program": "dft", "known_error": "On metals of V to Ni other than oxides and halides in our tests, it told rightly whether a magnet has a net moment or is an antiferromagnet in 82 of 96, made strong magnets' net moments 14% too large on average, and gave moments to 13 of 22 that have no magnetic order. Its competing phases and elements may have used any of our builds. Put on one zero, their energies agreed within 0.13 meV per atom in nine of ten, but about one magnetic run in fifty ended in another state."}, "notes": ["The moments are spins alone, and a site's is that within a sphere whose radius is about 0.4 of its atom's shortest bond.", "The polarisation is averaged over about 0.1 eV.", "Moments that are too large can reverse the polarisation's sign, as they do in iron.", "In our tests r²SCAN made most magnetic metals' net moments too large, a few by over half. A weak moment can be several times too large, and even a large one may not be real.", "r²SCAN puts the magnetic metals Cr, Fe and Co too low in energy beside many of their compounds, so this crystal's energy above the hull may be too high."], "caution": "Some of these results are doubtful; see the notes after them.", "structure": {"origin_choice": 2, "cell": {"a": 3.602, "c": 7.824}, "sites": [["La", "2c", 0.25, 0.25, 0.3248], ["Fe", "2a", 0.75, 0.25, 0], ["C", "2c", 0.25, 0.25, 0.8397], ["N", "2c", 0.25, 0.25, 0.6598]], "relaxed_in": "r²SCAN", "starting_structure": "a guess, made by putting other elements into a known structure and scaling its cell"}, "values": {"magnetic_order": "ferromagnetic", "kind_of_order_is_decided_in_this_method": true, "net_moment_μB_per_formula_unit": 1.91, "magnetisation_T": 0.44, "site_moments_μB": {"Fe": 2.17, "C": -0.06, "N": -0.05}, "spin_polarisation_at_fermi_level_percent": 60, "list_of_orders": [{"order": "parallel spins", "energy_meV_per_magnetic_atom": 0}, {"order": "spins opposed in none of the Fe–Fe pairs at 2.55 Å and half at 7.82 Å", "energy_meV_per_magnetic_atom": 17.1}, {"order": "spins opposed in none of the Fe–Fe pairs at 2.55 Å and all at 7.82 Å", "energy_meV_per_magnetic_atom": 33}, {"order": "spins opposed in half of the Fe–Fe pairs at 2.55 Å and none at 7.82 Å", "energy_meV_per_magnetic_atom": 59}, {"order": "spins opposed in all of the Fe–Fe pairs at 2.55 Å and all at 7.82 Å", "energy_meV_per_magnetic_atom": 132}]}, "ground_state": {"method": "r²SCAN", "program": "dft", "energy_above_hull_meV_per_atom": 213}, "notes_on_the_results": {"notes": ["By their coarse meshes of k-points, the list's energies can be several meV off.", "This is the lowest state found from 17 collinear starts. The list's distances and energies, per Fe, are from rougher runs with fewer k-points, on the structure relaxed from parallel spins. An order that turns over less often, as with two layers up and two down, or unevenly, as with one spin in four, lies closer to parallel spins, at +17.1 meV per Fe in the rougher runs, but isn't counted as the best other state. The list leaves out further states, from +66 up."]}}